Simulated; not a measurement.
{"material": "amorphous SiO₂/largely crystalline HfO₂ with an oxide layer of 75% P and 25% Y", "family": "dipole layers between amorphous silica and largely crystalline hafnia", "design": {"dopant": "P", "codopant": "Y", "share": 25}, "added_cations_1e14_per_cm2": {"P": 5.44, "Y": 1.81}, "method": "Learned potentials made this structure. NEP89 quenched the two films, and PET-MAD relaxed them, and then, with every mass set to 25 u, melted the middle of the stack at 5000 K, held it at 3200 K for 4.5 ps, cooled it to 1400 K in 9 ps and then to 100 K, and relaxed it. r²SCAN at 500 eV (PAW, Γ point, dipole correction) then relaxed it for up to 12 steps, towards 0.12 eV/Å. Atoms tagged 0 stayed where the potentials put them, and those tagged 2 moved as one body. The undoped stacks' and crystalline oxides' values were calculated beforehand in the DFT code, with the same PAW files. A threshold shift is the vacuum step of a blank, which is the same stack with a layer of HfO₂, less this stack's. Each film's order is measured by the strongest Bragg peak of its outermost 12 cations, which is 1 in a perfect crystal. With only that many atoms, even a glass has a sizeable peak by chance. They are mostly atoms that are held during the melt, so either film can be less ordered nearer the layer. A cell counts only if a chain of bonds to oxygen joins the silica to the hafnia. By our own rule, a bond is within 1.25 times the sum of two covalent radii, or 3.1 Å for Ag, Cd, Hg, Tl, Pb, Bi and Po. This test wasn't applied to the blank's cells, or to those of the check against measurements. In trials with P alone, no chain of bonds joined the silica to the hafnia in 3 of 16 cells. The shift of such a cell is that of two separate faces with the oxide between them, and not of a bonded gate stack.", "check_against_measurements": "This method missed its check: for six elements, differences between mean shifts were 0.32 V off, where 0.25 was allowed and predicting no change gives 0.44. That supports a large change's direction, and not its size. The other quantities are unchecked. No measured shift was compared for P. Measured with Y alone, in other stacks: −0.14 V for 0.1 nm of its oxide, and −0.22 V for 0.7 nm (Zheng et al., IEEE Transactions on Electron Devices, 2022).", "limits": "There is no silicon channel, gate metal or fixed charge, and the layer was put at the interface by hand. The potentials have no explicit long-range electrostatics. PET-MAD's energies favour large dipoles more than r²SCAN's do, so it probably exaggerates differences between layers. The slab's free faces can set its gap. The melt's height is fixed by an assumed volume for each oxide, which the added thickness mostly repeats.", "zero_of_the_shifts": "The blank only adds HfO₂ to HfO₂, which should shift nothing, yet its vacuum step lies 0.26 ± 0.05 V from that of the stack with no layer, for an unknown cause. So the zero of these shifts is unsure by about that much, and those from the blank were mostly more negative than the measured ones.", "threshold_shift_of_all_cells_V": {"mean": -0.42, "standard_error": 0.111, "cells": 114, "mean_from_the_stack_with_no_layer": -0.139}, "r2SCAN": {"vacuum_step_hafnia_less_silica_eV": -0.609, "slab_gap_eV": 3.999, "highest_filled_state_shares": {"O": 0.95, "Si": 0.0, "Hf": 0.05, "Y": 0.0, "P": 0.0}, "lowest_empty_state_shares": {"O": 0.43, "Si": 0.01, "Hf": 0.54, "Y": 0.01, "P": 0.01}, "threshold_shift_V": -0.359, "largest_force_left_eV_per_angstrom": 0.102, "dopants": {"P": {"effective_coordination_number": 3.91, "oxygen_bond_angstrom": 1.541, "share_of_its_oxygens_on_Si": 0.14, "share_of_its_oxygens_on_Hf": 0.59}, "Y": {"effective_coordination_number": 4.16, "oxygen_bond_angstrom": 2.173, "share_of_its_oxygens_on_Si": 0.33, "share_of_its_oxygens_on_Hf": 0.33}}, "strongest_Bragg_peak_of_the_outermost": {"Hf": 1.0, "Si": 0.53}, "fewest_bonds_to_cut_to_part_the_films": 4, "Si_O_Si_bridges": 45, "oxygens_on_one_Si": 6, "O_O_bonds": 0}, "structure_from_the_learned_potentials": {"cell_angstrom": [10.5, 10.5, 30.0], "elements": "O O O Si O O Si O O Si Si Si O O Si Si O Si O Si O Si Si Si O O Si O Si O O O Si Si O O Si O O Si O O Si O O O O O O O O O O Si O Si Si O O Si O O O O O O O O Si O O O O Hf Hf O O O O O O O O Hf Hf O O Hf O O O Hf O O O O Hf Hf O O O O Hf O Hf O O O Hf O Hf Hf O O O O O Hf Hf Hf O O O Hf Hf O O Hf O Hf O O O Hf O Hf O O O O Hf O Hf O O O Y O P O P O P O O O P P O O O O O O O O Y P O O", "tags": "01101111001111000100001000001101110101111011110100001100111001111000101021211221222121121211111111222211122221221211122112212211122222112112221111111111111111111111111111", "positions_angstrom": [[9.99, 1.163, 5.294], [6.656, 1.365, 10.76], [3.988, 8.673, 13.145], [6.334, 0.602, 7.084], [10.084, 8.298, 9.283], [6.144, 6.69, 14.884], [7.013, 2.712, 14.706], [0.427, 9.612, 11.268], [8.33, 4.993, 7.787], [7.31, 4.896, 9.051], [0.001, 1.785, 9.228], [4.262, 8.51, 9.768], [8.196, 9.611, 10.675], [0.132, 2.985, 10.345], [10.016, 8.405, 7.675], [2.273, 7.023, 6.904], [2.165, 5.665, 6.006], [8.615, 6.402, 12.425], [5.89, 4.426, 8.37], [10.462, 2.546, 6.083], [2.137, 4.033, 8.075], [7.879, 7.685, 5.861], [4.156, 4.378, 11.596], [8.198, 4.75, 6.17], [9.816, 9.944, 7.174], [5.176, 10.099, 6.532], [4.969, 8.501, 6.754], [7.59, 0.715, 6.065], [5.814, 1.81, 12.089], [7.05, 6.407, 9.59], [8.616, 7.689, 7.298], [4.534, 2.795, 11.808], [9.869, 4.412, 10.487], [9.619, 8.812, 10.751], [2.608, 6.528, 8.429], [8.312, 4.093, 10.032], [9.007, 10.452, 5.849], [3.862, 5.226, 12.937], [2.975, 4.681, 10.489], [7.664, 0.438, 9.878], [2.751, 0.126, 11.738], [3.49, 7.952, 6.309], [6.049, 6.387, 10.856], [9.417, 7.673, 11.883], [9.036, 1.194, 9.524], [5.159, 0.536, 12.857], [8.546, 9.016, 5.097], [9.484, 5.113, 11.93], [6.987, 0.029, 8.449], [0.841, 7.789, 6.953], [8.214, 6.169, 5.327], [1.482, 3.083, 5.722], [7.026, 6.67, 12.123], [4.177, 9.945, 12.184], [6.249, 7.796, 6.016], [5.566, 3.624, 6.971], [2.056, 5.169, 9.239], [6.963, 4.362, 14.672], [1.256, 0.774, 9.5], [2.477, 4.132, 6.49], [10.492, 2.224, 7.666], [6.925, 2.391, 13.127], [4.921, 9.643, 10.729], [2.672, 8.972, 9.722], [5.606, 4.848, 11.0], [5.664, 2.043, 7.284], [4.088, 3.887, 6.343], [4.992, 8.235, 8.343], [1.785, 10.127, 10.536], [6.736, 4.058, 5.923], [0.487, 5.384, 9.74], [9.41, 3.754, 5.74], [3.574, 0.438, 22.889], [8.784, 0.329, 20.758], [2.161, 5.695, 23.374], [3.283, 6.631, 16.55], [2.337, 3.822, 15.492], [8.782, 2.196, 24.854], [8.784, 9.192, 24.855], [2.295, 6.147, 21.129], [1.046, 0.446, 23.089], [6.297, 3.947, 23.089], [0.724, 9.196, 24.901], [6.262, 5.543, 18.948], [10.078, 0.445, 24.481], [5.188, 7.507, 18.041], [7.521, 5.719, 21.219], [2.162, 9.195, 23.374], [6.65, 3.432, 19.552], [8.783, 5.697, 24.856], [0.08, 0.762, 19.918], [8.693, 4.077, 20.756], [8.194, 2.187, 21.309], [4.919, 1.757, 18.598], [6.221, 9.91, 17.269], [2.51, 0.346, 19.202], [3.791, 7.478, 20.804], [2.893, 4.652, 17.379], [8.825, 7.44, 22.897], [3.532, 9.193, 24.847], [8.826, 0.44, 22.898], [0.724, 2.196, 24.902], [9.448, 6.371, 17.698], [4.891, 9.273, 20.217], [0.967, 5.433, 19.856], [6.298, 0.448, 23.088], [3.572, 3.942, 22.891], [1.044, 3.945, 23.086], [4.825, 7.445, 24.476], [8.554, 5.039, 18.872], [7.414, 9.196, 23.382], [2.16, 2.196, 23.374], [7.575, 9.144, 21.094], [5.972, 2.195, 24.902], [4.825, 4.771, 17.757], [10.022, 5.713, 21.21], [0.074, 3.555, 20.078], [4.825, 0.444, 24.474], [10.078, 3.944, 24.48], [1.461, 2.213, 19.453], [2.386, 1.994, 21.185], [1.047, 7.444, 23.088], [6.299, 7.447, 23.091], [3.744, 0.453, 20.802], [4.825, 3.945, 24.475], [5.972, 5.695, 24.903], [7.616, 7.337, 18.98], [6.554, 9.136, 18.951], [0.558, 9.683, 17.658], [7.412, 2.196, 23.381], [3.53, 2.193, 24.844], [3.532, 5.696, 24.846], [0.725, 5.694, 24.901], [10.078, 7.444, 24.48], [0.785, 5.482, 17.69], [8.888, 7.392, 20.787], [3.574, 7.441, 22.889], [7.037, 0.84, 19.516], [10.094, 9.106, 21.038], [8.823, 3.944, 22.898], [7.413, 5.696, 23.383], [5.972, 9.197, 24.902], [1.035, 9.396, 19.673], [10.434, 7.344, 19.266], [9.308, 0.2, 16.19], [2.442, 9.195, 21.211], [4.667, 0.665, 16.657], [9.29, 8.221, 16.662], [6.004, 2.019, 19.652], [5.086, 6.129, 20.347], [3.745, 7.793, 17.529], [5.93, 2.064, 15.623], [9.588, 9.564, 17.304], [3.619, 9.072, 16.753], [9.681, 2.308, 17.598], [8.725, 9.777, 18.555], [7.355, 5.811, 15.017], [1.989, 2.361, 15.844], [4.666, 7.184, 10.655], [2.457, 4.126, 19.236], [8.536, 6.246, 14.076], [2.871, 1.304, 15.288], [7.928, 5.799, 16.422], [2.821, 7.73, 18.817], [5.288, 1.825, 20.998], [8.573, 2.351, 15.239], [4.095, 6.883, 14.215], [9.597, 1.777, 16.235], [0.475, 2.009, 15.444], [2.124, 2.453, 17.397]]}, "structure_after_r2SCAN": {"cell_angstrom": [10.5, 10.5, 30.0], "elements": "O O O Si O O Si O O Si Si Si O O Si Si O Si O Si O Si Si Si O O Si O Si O O O Si Si O O Si O O Si O O Si O O O O O O O O O O Si O Si Si O O Si O O O O O O O O Si O O O O Hf Hf O O O O O O O O Hf Hf O O Hf O O O Hf O O O O Hf Hf O O O O Hf O Hf O O O Hf O Hf Hf O O O O O Hf Hf Hf O O O Hf Hf O O Hf O Hf O O O Hf O Hf O O O O Hf O Hf O O O Y O P O P O P O O O P P O O O O O O O O Y P O O", "tags": "01101111001111000100001000001101110101111011110100001100111001111000101021211221222121121211111111222211122221221211122112212211122222112112221111111111111111111111111111", "positions_angstrom": [[9.99, 1.163, 5.294], [6.751, 1.406, 10.729], [3.929, 8.843, 12.997], [6.334, 0.602, 7.084], [10.13, 8.313, 9.278], [6.139, 6.94, 14.59], [7.098, 2.957, 14.598], [0.483, 9.705, 11.233], [8.33, 4.993, 7.787], [7.31, 4.896, 9.051], [0.028, 1.793, 9.218], [4.314, 8.576, 9.775], [8.24, 9.602, 10.667], [0.136, 2.98, 10.35], [10.016, 8.405, 7.675], [2.273, 7.023, 6.904], [2.165, 5.665, 6.006], [8.728, 6.465, 12.403], [5.89, 4.426, 8.37], [10.462, 2.546, 6.083], [2.137, 4.033, 8.075], [7.879, 7.685, 5.861], [4.241, 4.431, 11.521], [8.198, 4.75, 6.17], [9.816, 9.944, 7.174], [5.176, 10.099, 6.532], [4.969, 8.501, 6.754], [7.59, 0.715, 6.065], [5.916, 1.899, 12.037], [7.086, 6.447, 9.505], [8.616, 7.689, 7.298], [4.638, 2.858, 11.709], [9.893, 4.418, 10.494], [9.694, 8.858, 10.74], [2.608, 6.528, 8.429], [8.33, 4.13, 10.048], [9.007, 10.452, 5.849], [3.935, 5.288, 12.837], [3.045, 4.704, 10.432], [7.706, 0.427, 9.86], [2.815, 0.326, 11.623], [3.49, 7.952, 6.309], [6.147, 6.464, 10.81], [9.577, 7.708, 11.872], [9.088, 1.156, 9.501], [5.243, 0.637, 12.809], [8.546, 9.016, 5.097], [9.548, 5.134, 11.943], [6.987, 0.029, 8.449], [0.841, 7.789, 6.953], [8.214, 6.169, 5.327], [1.482, 3.083, 5.722], [7.168, 6.738, 12.034], [4.217, 10.119, 12.091], [6.249, 7.796, 6.016], [5.566, 3.624, 6.971], [2.074, 5.174, 9.229], [6.945, 4.597, 14.482], [1.309, 0.808, 9.421], [2.477, 4.132, 6.49], [10.492, 2.224, 7.666], [7.021, 2.527, 13.045], [4.971, 9.775, 10.647], [2.716, 9.001, 9.748], [5.694, 4.927, 10.943], [5.664, 2.043, 7.284], [4.088, 3.887, 6.343], [4.992, 8.235, 8.343], [1.841, 10.208, 10.494], [6.736, 4.058, 5.923], [0.513, 5.379, 9.745], [9.41, 3.754, 5.74], [3.689, 0.746, 22.501], [8.89, 0.628, 20.384], [2.277, 6.002, 22.986], [3.321, 6.908, 16.223], [2.38, 4.119, 15.082], [8.897, 2.504, 24.465], [8.899, 9.5, 24.467], [2.414, 6.44, 20.737], [1.162, 0.753, 22.7], [6.413, 4.254, 22.701], [0.84, 9.503, 24.512], [6.379, 5.814, 18.511], [10.193, 0.752, 24.093], [5.264, 7.786, 17.634], [7.643, 6.016, 20.834], [2.278, 9.502, 22.986], [6.703, 3.711, 19.145], [8.898, 6.004, 24.468], [0.182, 1.041, 19.56], [8.828, 4.379, 20.393], [8.306, 2.494, 20.909], [4.903, 1.948, 18.445], [6.242, 10.21, 16.948], [2.594, 0.628, 18.78], [3.914, 7.776, 20.434], [2.973, 4.911, 16.993], [8.941, 7.747, 22.508], [3.648, 9.5, 24.459], [8.941, 0.748, 22.51], [0.839, 2.503, 24.514], [9.534, 6.659, 17.338], [4.987, 9.565, 19.839], [1.07, 5.731, 19.483], [6.414, 0.755, 22.7], [3.688, 4.25, 22.503], [1.16, 4.252, 22.698], [4.941, 7.752, 24.088], [8.706, 5.306, 18.506], [7.529, 9.503, 22.993], [2.276, 2.503, 22.985], [7.68, 9.442, 20.712], [6.087, 2.503, 24.514], [4.896, 5.043, 17.348], [10.146, 6.025, 20.845], [0.198, 3.853, 19.734], [4.94, 0.751, 24.086], [10.193, 4.252, 24.092], [1.53, 2.488, 19.032], [2.48, 2.286, 20.761], [1.162, 7.752, 22.7], [6.414, 7.754, 22.702], [3.856, 0.793, 20.383], [4.941, 4.252, 24.087], [6.088, 6.002, 24.515], [7.722, 7.622, 18.618], [6.642, 9.414, 18.598], [0.632, 9.944, 17.277], [7.528, 2.504, 22.992], [3.646, 2.5, 24.456], [3.648, 6.004, 24.457], [0.841, 6.001, 24.512], [10.193, 7.752, 24.092], [0.867, 5.775, 17.293], [8.982, 7.686, 20.416], [3.69, 7.748, 22.501], [7.124, 1.138, 19.162], [10.197, 9.393, 20.656], [8.938, 4.251, 22.51], [7.528, 6.003, 22.994], [6.087, 9.505, 24.514], [1.141, 9.68, 19.301], [10.511, 7.619, 18.876], [9.389, 0.514, 15.85], [2.552, 9.516, 20.82], [4.642, 0.933, 16.42], [9.33, 8.513, 16.277], [6.096, 2.305, 19.372], [5.209, 6.453, 19.91], [3.814, 8.074, 17.181], [6.046, 2.328, 15.554], [9.659, 9.839, 16.936], [3.647, 9.35, 16.416], [10.017, 2.529, 17.319], [8.8, 10.072, 18.182], [7.298, 6.041, 14.874], [2.129, 2.643, 15.413], [4.77, 7.292, 10.698], [2.531, 4.398, 18.825], [8.602, 6.406, 14.06], [3.013, 1.611, 14.82], [7.721, 6.078, 16.331], [2.903, 8.005, 18.473], [5.45, 2.142, 20.75], [8.696, 2.749, 15.099], [4.067, 7.033, 13.99], [9.78, 2.058, 15.946], [0.601, 2.248, 15.071], [2.344, 2.689, 16.967]]}, "notes_on_the_results": {"note": "This is one small cell. Its step scatters from cell to cell by 0.6 to 1.2 V, depending on the layer, so only the mean of many is a prediction. A state's shares are as the DFT code divides it among the atoms, and another division would give other shares. In 26 of the 114 cells in the mean, cutting 3 bonds or fewer would part the two films. The other 88 have a mean shift of −0.44 ± 0.13 V."}, "run_times": ["melt and quench of 2 cells with the learned potential PET-MAD, 64 runs (170 atoms): 2,610 to 5,539 s each on 4 vCPUs (AMD EPYC, Intel Xeon).", "r²SCAN relaxation, 128 runs (170 atoms): 126 to 662 s each on 16 vCPUs (AMD EPYC, Intel Xeon).", "HSE06 single point, 3 runs (170 atoms): 481 to 887 s each on 16 vCPUs (AMD EPYC, Intel Xeon)."]}